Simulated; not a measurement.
{"material": "amorphous SiO₂/largely crystalline HfO₂ with an oxide layer of 75% Y and 25% Eu", "family": "dipole layers between amorphous silica and largely crystalline hafnia", "design": {"dopant": "Y", "codopant": "Eu", "share": 25}, "added_cations_1e14_per_cm2": {"Eu": 1.81, "Y": 5.44}, "method": "Learned potentials made this structure. NEP89 quenched the two films, and PET-MAD relaxed them, and then, with every mass set to 25 u, melted the middle of the stack at 5000 K, held it at 3200 K for 4.5 ps, cooled it to 1400 K in 9 ps and then to 100 K, and relaxed it. r²SCAN in VASP at 420 eV (PAW, Γ point, dipole correction) then relaxed it for up to 12 steps, towards 0.12 eV/Å. Atoms tagged 0 stayed where the potentials put them, and those tagged 2 moved as one body. A threshold shift is the vacuum step of a blank, which is the same stack with a layer of HfO₂, less this stack's. The learned potential is poor for open 4f shells, so it melted Y in place of Eu, and only the DFT relaxation tells the two apart. There Eu is trivalent, with its 4f electrons held in the core, so their levels are left out of the gap. Our DFT code has no PAW file of Eu, Gd or Yb with 4f in the core, so VASP calculated these cells. The undoped ones are our DFT code's.", "check_against_measurements": "This method missed its check: for six elements, differences between mean shifts were 0.32 V off, where 0.25 was allowed and predicting no change gives 0.44. That supports a large change's direction, and not its size. The other quantities are unchecked. No measured shift was compared for Eu. Measured with Y alone, in other stacks: −0.14 V for 0.1 nm of its oxide, and −0.22 V for 0.7 nm (Zheng et al., IEEE Transactions on Electron Devices, 2022).", "limits": "There is no silicon channel, gate metal or fixed charge, and the layer was put at the interface by hand. The potentials have no explicit long-range electrostatics. PET-MAD's energies favour large dipoles more than r²SCAN's do, so it probably exaggerates differences between layers. The slab's free faces can set its gap. The melt's height is fixed by an assumed volume for each oxide, which the added thickness mostly repeats.", "note": "This is one small glass. Its step scatters from glass to glass by 0.6 to 1.2 V, depending on the layer, so only the mean of many is a prediction. A state's shares are of its weight inside VASP's PAW spheres, and another division would give other shares.", "zero_of_the_shifts": "The blank only adds HfO₂ to HfO₂, which should shift nothing, yet its vacuum step lies 0.26 ± 0.05 V from that of the stack with no layer, for an unknown cause. So the zero of these shifts is unsure by about that much, and those from the blank were mostly more negative than the measured ones.", "threshold_shift_of_all_cells_V": {"mean": -0.601, "standard_error": 0.073, "cells": 128, "mean_from_the_stack_with_no_layer": -0.336}, "r2SCAN": {"vacuum_step_hafnia_less_silica_eV": -1.154, "slab_gap_eV": 4.419, "highest_filled_state_shares": {"O": 0.95, "Si": 0.0, "Hf": 0.05, "Eu": 0.0, "Y": 0.0}, "lowest_empty_state_shares": {"O": 0.22, "Si": 0.01, "Hf": 0.46, "Eu": 0.19, "Y": 0.13}, "threshold_shift_V": -0.122, "largest_force_left_eV_per_angstrom": 0.287, "dopants": {"Eu": {"effective_coordination_number": 5.49, "oxygen_bond_angstrom": 2.28, "share_of_its_oxygens_on_Si": 0.25, "share_of_its_oxygens_on_Hf": 0.75}, "Y": {"effective_coordination_number": 5.06, "oxygen_bond_angstrom": 2.272, "share_of_its_oxygens_on_Si": 0.48, "share_of_its_oxygens_on_Hf": 0.57}}, "Si_O_Si_bridges": 41, "oxygens_on_one_Si": 14, "O_O_bonds": 0}, "structure_from_the_learned_potentials": {"cell_angstrom": [10.5, 10.5, 29.0], "elements": "O O O O O O Si O Si Si Si O O O O O Si Si Si O O O O O O Si Si Si O O O Si O O O O Si O O O O Si O O O O Si Si O O Si Si O O Si O O O O O Si Si Si Si O O O Si O O O Si O O Hf O O Hf Hf Hf O O O Hf O O O O Hf O O O Hf O O Hf O O O O Hf O Hf O O Hf O O O O O O Hf Hf Hf O Hf Hf O O O Hf Hf O Hf O O O Hf O Hf O O O O O O O O Hf Hf O O Hf Eu O Y Y Y Eu O O Y Y O O O O O O Y O O O", "tags": "01000110010010111010110110011101111010000110111101110000110000011010101022221112112112212212212122211122122221112211111112221112121121212122221111111111111111111111", "positions_angstrom": [[2.609, 7.785, 8.092], [6.138, 5.472, 11.538], [5.663, 5.964, 8.309], [4.306, 8.141, 6.144], [8.296, 1.01, 5.98], [5.257, 8.409, 14.088], [6.93, 1.8, 13.362], [8.242, 5.737, 7.304], [5.286, 4.387, 8.243], [9.535, 6.231, 13.377], [10.488, 8.053, 6.258], [6.395, 3.799, 7.233], [2.441, 5.285, 11.157], [2.153, 3.563, 5.524], [5.443, 3.747, 9.728], [1.169, 2.113, 9.525], [0.925, 5.837, 10.934], [8.825, 5.439, 5.818], [1.282, 8.226, 8.902], [3.838, 4.085, 7.581], [1.9, 0.677, 11.49], [0.468, 6.317, 12.47], [0.274, 1.742, 5.814], [6.595, 2.768, 12.022], [4.398, 9.253, 11.879], [6.728, 1.001, 6.311], [0.624, 3.317, 6.058], [1.008, 0.61, 10.197], [7.605, 6.836, 9.689], [7.517, 0.11, 9.716], [6.477, 1.127, 7.938], [5.879, 0.24, 9.133], [9.494, 4.774, 14.006], [4.955, 0.872, 10.24], [4.203, 3.582, 12.071], [6.797, 8.0, 7.328], [0.114, 3.29, 9.128], [1.538, 8.068, 5.74], [9.853, 0.628, 8.008], [2.889, 5.972, 6.068], [6.051, 10.086, 5.887], [1.695, 2.62, 16.38], [9.1, 2.615, 9.316], [4.785, 4.361, 5.164], [2.592, 10.034, 13.731], [0.153, 4.654, 10.098], [2.91, 4.514, 12.52], [8.912, 0.935, 9.37], [9.567, 6.902, 5.52], [1.068, 7.276, 10.202], [5.786, 9.159, 12.723], [7.202, 6.717, 11.273], [9.976, 4.324, 5.488], [4.895, 9.647, 8.208], [7.15, 6.618, 8.121], [6.222, 2.207, 5.327], [9.918, 0.438, 10.551], [6.73, 8.17, 11.848], [7.487, 4.775, 5.055], [0.604, 3.731, 7.612], [3.409, 4.463, 6.047], [5.507, 8.925, 6.89], [6.265, 3.812, 5.613], [5.667, 3.908, 11.327], [1.426, 9.779, 9.317], [0.049, 7.833, 7.91], [8.5, 1.751, 13.625], [2.859, 7.511, 6.508], [8.491, 6.381, 12.153], [9.984, 9.557, 5.909], [6.24, 0.246, 12.988], [9.77, 0.587, 6.401], [8.928, 3.524, 21.931], [1.935, 8.775, 21.938], [7.179, 10.188, 22.417], [3.679, 1.129, 23.945], [0.198, 4.566, 20.242], [1.947, 9.856, 15.538], [1.942, 3.265, 19.827], [5.43, 2.276, 23.519], [0.118, 9.906, 20.28], [7.137, 4.646, 20.323], [3.684, 8.82, 23.896], [0.117, 0.548, 18.566], [2.074, 7.083, 18.136], [1.932, 6.053, 22.129], [7.181, 6.379, 23.941], [7.265, 7.306, 20.071], [7.18, 4.938, 22.415], [1.931, 3.525, 21.934], [0.146, 7.381, 19.902], [5.433, 3.522, 21.932], [3.68, 10.188, 22.42], [7.18, 9.845, 20.24], [8.93, 8.773, 21.935], [7.21, 5.84, 18.693], [0.182, 6.379, 23.943], [5.429, 0.801, 22.131], [7.181, 1.13, 23.941], [3.736, 7.363, 20.016], [8.962, 8.466, 16.265], [5.323, 9.744, 18.299], [8.929, 2.276, 23.516], [3.682, 3.571, 23.89], [4.129, 5.662, 16.479], [1.933, 7.524, 23.521], [1.931, 0.803, 22.13], [0.18, 1.131, 23.943], [3.682, 6.377, 23.941], [3.628, 2.079, 19.867], [8.782, 7.102, 17.798], [0.665, 3.865, 16.106], [0.18, 10.19, 22.419], [3.681, 4.938, 22.415], [8.946, 8.486, 19.876], [3.699, 9.892, 20.24], [5.429, 3.182, 19.812], [3.728, 5.898, 18.52], [3.768, 4.636, 20.243], [2.406, 7.83, 15.233], [5.282, 1.902, 17.92], [5.431, 7.525, 23.517], [1.931, 2.276, 23.519], [0.18, 8.821, 23.894], [5.476, 8.482, 19.869], [1.889, 9.896, 18.377], [1.17, 1.421, 15.416], [8.93, 0.8, 22.128], [1.951, 8.425, 19.781], [5.429, 8.773, 21.932], [3.692, 0.516, 18.466], [7.141, 2.128, 19.904], [5.431, 6.05, 22.126], [0.269, 2.048, 19.971], [7.178, 8.822, 23.891], [1.803, 1.916, 17.889], [7.181, 3.572, 23.893], [3.663, 10.286, 16.471], [0.178, 3.572, 23.89], [0.18, 4.94, 22.416], [8.931, 7.525, 23.52], [8.931, 6.052, 22.129], [9.028, 9.676, 18.264], [8.938, 3.152, 19.767], [5.16, 3.423, 16.262], [7.193, 9.297, 16.253], [2.319, 5.495, 15.441], [3.091, 8.003, 13.136], [10.335, 2.848, 14.055], [0.197, 5.76, 18.417], [3.366, 5.719, 13.53], [9.053, 1.786, 18.155], [7.198, 0.55, 18.299], [3.845, 0.908, 12.068], [8.764, 4.555, 18.325], [3.128, 3.189, 15.906], [6.06, 2.392, 14.604], [9.38, 7.366, 14.567], [2.12, 4.545, 18.289], [1.782, 3.643, 13.245], [5.13, 8.554, 16.3], [5.562, 7.142, 18.162], [0.045, 9.61, 16.224], [5.634, 4.512, 18.254]]}, "structure_after_r2SCAN": {"cell_angstrom": [10.5, 10.5, 29.0], "elements": "O O O O O O Si O Si Si Si O O O O O Si Si Si O O O O O O Si Si Si O O O Si O O O O Si O O O O Si O O O O Si Si O O Si Si O O Si O O O O O Si Si Si Si O O O Si O O O Si O O Hf O O Hf Hf Hf O O O Hf O O O O Hf O O O Hf O O Hf O O O O Hf O Hf O O Hf O O O O O O Hf Hf Hf O Hf Hf O O O Hf Hf O Hf O O O Hf O Hf O O O O O O O O Hf Hf O O Hf Eu O Y Y Y Eu O O Y Y O O O O O O Y O O O", "tags": "01000110010010111010110110011101111010000110111101110000110000011010101022221112112112212212212122211122122221112211111112221112121121212122221111111111111111111111", "positions_angstrom": [[2.609, 7.785, 8.092], [6.525, 5.066, 11.478], [5.663, 5.964, 8.309], [4.306, 8.141, 6.144], [8.296, 1.01, 5.98], [5.398, 7.999, 13.799], [7.283, 1.305, 12.921], [8.242, 5.737, 7.304], [5.286, 4.387, 8.243], [9.924, 5.546, 13.14], [10.488, 8.053, 6.258], [6.395, 3.799, 7.233], [2.813, 5.039, 10.957], [2.153, 3.563, 5.524], [5.54, 3.609, 9.618], [1.208, 1.92, 9.424], [1.255, 5.556, 10.836], [8.825, 5.439, 5.818], [1.288, 8.12, 8.946], [3.838, 4.085, 7.581], [1.727, 0.845, 11.682], [0.902, 5.927, 12.407], [0.274, 1.742, 5.814], [6.996, 2.348, 11.628], [4.646, 8.838, 11.564], [6.728, 1.001, 6.311], [0.624, 3.317, 6.058], [0.979, 0.532, 10.292], [7.748, 6.671, 9.632], [7.503, 0.06, 9.689], [6.477, 1.127, 7.938], [5.873, 0.217, 9.12], [9.895, 3.993, 13.446], [4.913, 0.783, 10.242], [4.566, 3.161, 11.922], [6.797, 8.0, 7.328], [0.181, 3.149, 9.088], [1.538, 8.068, 5.74], [9.853, 0.628, 8.008], [2.889, 5.972, 6.068], [6.051, 10.086, 5.887], [1.947, 1.821, 15.986], [9.136, 2.572, 9.324], [4.785, 4.361, 5.164], [2.692, 9.379, 13.319], [0.379, 4.418, 10.115], [3.329, 4.164, 12.274], [8.896, 0.9, 9.362], [9.567, 6.902, 5.52], [1.24, 7.022, 10.145], [6.0, 8.757, 12.479], [7.541, 6.338, 11.208], [9.976, 4.324, 5.488], [4.895, 9.647, 8.208], [7.15, 6.618, 8.121], [6.222, 2.207, 5.327], [9.882, 0.388, 10.556], [7.071, 7.75, 11.841], [7.487, 4.775, 5.055], [0.604, 3.731, 7.612], [3.409, 4.463, 6.047], [5.507, 8.925, 6.89], [6.265, 3.812, 5.613], [5.997, 3.535, 11.163], [1.438, 9.615, 9.582], [0.049, 7.833, 7.91], [8.844, 1.132, 13.158], [2.859, 7.511, 6.508], [8.917, 5.99, 11.94], [9.984, 9.557, 5.909], [6.458, -0.173, 12.657], [9.77, 0.587, 6.401], [9.257, 2.341, 21.512], [2.264, 7.592, 21.519], [7.508, 9.006, 21.998], [4.008, -0.054, 23.526], [0.512, 3.427, 19.805], [2.188, 9.131, 15.19], [2.243, 2.16, 19.429], [5.759, 1.093, 23.1], [0.459, 8.765, 19.862], [7.466, 3.519, 19.924], [4.013, 7.637, 23.478], [0.421, -0.544, 18.142], [2.44, 6.042, 17.656], [2.261, 4.87, 21.71], [7.51, 5.196, 23.522], [7.595, 6.191, 19.744], [7.509, 3.756, 21.996], [2.26, 2.342, 21.515], [0.491, 6.276, 19.438], [5.762, 2.339, 21.514], [4.009, 9.005, 22.001], [7.472, 8.716, 19.828], [9.259, 7.59, 21.516], [7.522, 4.783, 18.348], [0.511, 5.196, 23.524], [5.758, -0.382, 21.712], [7.51, -0.053, 23.522], [4.039, 6.276, 19.622], [9.274, 7.591, 16.07], [5.578, 8.699, 17.891], [9.258, 1.093, 23.097], [4.011, 2.388, 23.472], [4.469, 4.788, 16.105], [2.262, 6.341, 23.102], [2.26, -0.38, 21.711], [0.509, -0.052, 23.524], [4.011, 5.194, 23.522], [3.917, 0.99, 19.474], [9.056, 6.094, 17.481], [1.004, 3.166, 15.835], [0.509, 9.007, 22.0], [4.01, 3.756, 21.996], [9.286, 7.338, 19.48], [4.027, 8.782, 19.846], [5.739, 2.099, 19.418], [4.064, 4.847, 18.174], [4.114, 3.526, 19.88], [2.704, 7.178, 14.88], [5.588, 0.893, 17.568], [5.76, 6.342, 23.098], [2.26, 1.093, 23.1], [0.509, 7.638, 23.475], [5.794, 7.413, 19.461], [2.234, 8.871, 17.985], [1.378, 0.714, 14.917], [9.259, -0.383, 21.71], [2.262, 7.342, 19.348], [5.758, 7.59, 21.513], [4.005, -0.519, 18.09], [7.452, 1.036, 19.507], [5.76, 4.868, 21.707], [0.596, 0.925, 19.561], [7.507, 7.639, 23.472], [2.034, 0.936, 17.413], [7.51, 2.39, 23.474], [3.939, 9.471, 16.061], [0.507, 2.389, 23.471], [0.509, 3.757, 21.997], [9.26, 6.342, 23.101], [9.26, 4.869, 21.71], [9.309, 8.621, 17.943], [9.25, 2.043, 19.356], [5.434, 2.556, 15.91], [7.468, 8.267, 15.946], [2.634, 4.794, 15.075], [3.359, 7.408, 12.753], [10.795, 2.039, 13.377], [0.513, 4.604, 17.883], [3.88, 5.296, 13.294], [9.358, 0.708, 17.764], [7.478, -0.504, 17.913], [3.858, 0.431, 12.053], [9.026, 3.465, 17.928], [3.396, 2.291, 15.453], [6.444, 1.913, 14.152], [9.76, 6.478, 14.472], [2.542, 3.466, 17.941], [2.202, 3.371, 13.074], [5.311, 7.58, 15.942], [5.914, 6.111, 17.817], [0.334, 8.888, 16.018], [5.903, 3.526, 17.938]]}, "run_times": ["melt and quench of 2 cells with the learned potential PET-MAD, 64 runs (164 atoms): 2,312 to 5,777 s each on 4 vCPUs (AMD EPYC, Intel Xeon).", "r²SCAN relaxation in VASP, 128 runs (164 atoms): 1,114 to 4,416 s each on 16 vCPUs (AMD EPYC, Intel Xeon).", "HSE06 single point in VASP, 4 runs (164 atoms): 1,417 to 2,151 s each on 16 vCPUs (AMD EPYC)."]}